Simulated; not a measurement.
{"formula": "RbK4Cl5", "space_group": "C2/m", "property": "Bader charges", "method": {"name": "r²SCAN+rVV10, with Bader's analysis of the density", "program": "our DFT code", "known_error": "In our tests on over 100 crystals, our DFT code's and VASP's mean charges of an element differed by 0.01 e in the median, and by about 0.3 e at most, in perchlorates, where our DFT code's match a calculation with all the electrons."}, "notes": ["A Bader charge is not an oxidation state: in a salt it's usually smaller, and in an alloy it also counts how the atoms share the space.", "Our own script averages the atoms' charges, and gives any maximum of the density on a bond between two like atoms of a non-metal or metalloid to those atoms.", "The remaining notes are on the crystal's structure and ground state.", "The gap of a halide in r²SCAN+rVV10 is typically 25 to 35% too narrow, by our tests."], "values": {"mean_charges_e": {"Rb": 0.84, "K": 0.85, "Cl": -0.85}, "mean_basin_volumes_Å3": {"Rb": 27.9, "K": 21.5, "Cl": 39.4}}, "structure": {"cell": {"a": 14.774, "b": 4.449, "c": 10.917, "beta": 119.54}, "sites": [["Rb", "2a", 0, 0, 0], ["K", "4i", 0.2016, 0, 0.7966], ["K", "4i", 0.4019, 0, 0.5999], ["Cl", "2c", 0, 0, 0.5], ["Cl", "4i", 0.2024, 0, 0.3074], ["Cl", "4i", 0.3945, 0, 0.1047]], "relaxed_in": "r²SCAN+rVV10", "starting_structure": "a calculated one from the Alexandria database"}, "ground_state": {"method": "r²SCAN+rVV10", "program": "our DFT code", "energy_above_hull_meV_per_atom": 4, "magnetic_order": "none"}, "run_times": {"this_property": ["Our DFT code, r²SCAN+rVV10 single point with Bader charges (10 atoms, 120 k-points): 34 s on 4 vCPUs (Intel Xeon)."]}}